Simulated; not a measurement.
{"formula": "Mg2Au4Sn", "space_group": "C2/m", "property": "plasma frequency and Fermi velocity", "method": {"name": "r²SCAN", "program": "The DFT code and BoltzTraP2 26.3.1", "known_error": "In our tests on 28 metals, its plasma frequencies missed the measured ones by 13% in the median and were mostly too high, most of all in the magnets Fe and FeSn, at 1.7 and 2.6 times the measured."}, "notes": ["BoltzTraP2 interpolated the bands from 5096 irreducible k-points. The sums over the Fermi surface are at 300 K, without spin–orbit coupling. The plasma frequency is Drude's, unscreened. All electrons are taken to have one mean free path λ, which isn't calculated. Correlations that make electrons heavier are left out."], "structure": {"cell": {"a": 8.51, "b": 4.499, "c": 14.11, "beta": 106.7}, "sites": [["Mg", "4i", 0.2902, 0, 0.4261], ["Mg", "4i", 0.4356, 0, 0.13], ["Au", "2a", 0, 0, 0], ["Au", "2c", 0, 0, 0.5], ["Au", "4i", 0.1553, 0, 0.2102], ["Au", "4i", 0.2785, 0, 0.9277], ["Au", "4i", 0.4106, 0, 0.6309], ["Sn", "4i", 0.1281, 0, 0.7151]], "relaxed_in": "r²SCAN", "starting_structure": "a calculated one from the Alexandria database"}, "values": {"plasma_frequency_eV": 5.85, "rms_fermi_velocity_1e5_m_per_s": 9.85, "resistivity_times_mean_free_path_1e-16_ohm_m2": 14.7, "lowest_plasma_frequency_eV": 5.32, "highest_plasma_frequency_eV": 6.12, "resistivity_times_mean_free_path_along_best_axis_1e-16_ohm_m2": 13.4, "resistivity_times_mean_free_path_along_worst_axis_1e-16_ohm_m2": 17.9}, "ground_state": {"method": "r²SCAN", "program": "dft", "energy_above_hull_meV_per_atom": 75, "magnetic_order": "none"}, "notes_on_the_results": {"notes": ["The plasma frequency is 6.12 eV along b, 6.08 at 2° from the normal to the bc plane and 5.32 at 2° from c, with a root mean square of 5.85. On their own k-mesh, these sums have 0.25 states per eV and atom at the Fermi level.", "The resistivity times λ is 13.4 × 10⁻¹⁶ Ω m² along b, 13.6 at 5° from the normal to the bc plane and 17.9 at 5° from c, with a harmonic mean of 14.7."]}, "run_times": {"this_property": ["r²SCAN single point with band energies, 17 runs (14 atoms, 189 k-points): from 20 s (bands at 238 k-points) to 84 s (bands at 728 k-points) on 16 vCPUs, summing to 15 min.", "BoltzTraP2, band interpolation and Boltzmann transport, 4 runs (14 atoms, 9 bands): from 9 s (86 irreducible k-points) to 22 s (1,690 irreducible k-points) on 4 vCPUs (AMD EPYC), summing to 59 s.", "BoltzTraP2, band interpolation and Boltzmann transport (14 atoms, 9 bands, 5,096 irreducible k-points): 71 s on 32 vCPUs (Intel Xeon).", "Together these used 4.7 vCPU-hours."]}}